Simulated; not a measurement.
{"formula": "Na2Pb3ZrS6", "space_group": "C2/m", "property": "spin–orbit splittings at the band edges", "method": {"name": "r²SCAN with spin–orbit coupling", "program": "dft", "known_error": "In our tests on 11 semiconductors with no atom heavier than tellurium, r²SCAN's split-off energies were typically 5% under the measured ones (in Carrier and Wei, arXiv:cond-mat/0403409), while its gaps are usually too narrow, and its spin splittings have had only one test against measurement (Sakano et al., arXiv:1205.3005)."}, "notes": ["The bands, and so the gap, were made self-consistent with spin–orbit coupling, with no atom moved.", "The crystal has an inversion, which with time reversal keeps every level twofold, so no band's spins are split.", "Coordinates of k are in the reciprocal axes of the conventional cell.", "The remaining notes are on the crystal's structure and ground state.", "Without spin–orbit coupling, the gap in r²SCAN of a compound of Pb, Bi or Po can be far wider than the real one, as it is in PbTe and Bi₂Te₃.", "With spin–orbit coupling a gap in r²SCAN is usually too narrow, so it needn't be nearer the real one than the gap without."], "values": {"r²SCAN_gap_without_the_coupling_eV": 1.59, "r²SCAN_gap_with_the_coupling_eV": 1.36, "valence_top_at": "zone-boundary point k = (0, 0, 0.5)", "conduction_bottom_at": "zone-boundary point k = (0, 1, 0.5)", "valence_spin_splitting_meV": 0, "valence_spin_splitting_coefficient_α_eV_Å": 0, "conduction_spin_splitting_meV": 0, "conduction_spin_splitting_coefficient_α_eV_Å": 0}, "structure": {"cell": {"a": 7.094, "b": 12.229, "c": 7.023, "beta": 108.93}, "sites": [["Na", "4g", 0, 0.168, 0], ["Pb", "2c", 0, 0, 0.5], ["Pb", "4h", 0, 0.3346, 0.5], ["Zr", "2b", 0, 0.5, 0], ["S", "4i", 0.2768, 0, 0.2388], ["S", "8j", 0.2254, 0.3507, 0.2207]], "relaxed_in": "r²SCAN", "starting_structure": "a calculated one from the Alexandria database"}, "ground_state": {"method": "r²SCAN", "program": "dft", "energy_above_hull_meV_per_atom": 29, "magnetic_order": "none"}, "notes_on_the_results": {"notes": ["Without the coupling, neither edge is a threefold level that lies clear of the other bands, so no split-off energy is given."]}, "run_times": {"this_property": ["r²SCAN+SOC single point with band energies (12 atoms, 36 k-points, with a search for the band edges over many further k-points): 18 s on 16 vCPUs (Intel Xeon)."]}}